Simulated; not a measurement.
{"formula": "VMnCo4Si2", "space_group": "R-3m", "property": "Bader charges", "method": {"name": "r²SCAN, with Bader's analysis of the density", "program": "our DFT code", "known_error": "In our tests on over 100 crystals, our DFT code's and VASP's mean charges of an element differed by 0.01 e in the median, and by about 0.3 e at most, in perchlorates, where our DFT code's match a calculation with all the electrons."}, "notes": ["Sites are numbered by element in the order of the structure's list, and are given only where an element's atoms differ by 0.05 e or more.", "A Bader charge is not an oxidation state: in a salt it's usually smaller, and in an alloy it also counts how the atoms share the space.", "Our own script averages the atoms' charges, and gives any maximum of the density on a bond between two like atoms of a non-metal or metalloid to those atoms.", "Electrons between the atoms, as in an electride, count as an atom's unless the density has a maximum there.", "The remaining notes are on the crystal's structure and ground state.", "r²SCAN puts the magnetic metals Cr, Fe and Co too low in energy beside many of their compounds, so one that has been made can seem unstable, most of all where that element is among its competing phases.", "r²SCAN can give a metal moments that are too large, or that the real one lacks, and can choose the wrong order."], "values": {"mean_charges_e": {"V": 1.09, "Mn": 0.64, "Co": -0.43, "Si": -0.01}, "charges_of_unlike_sites_e": {"Co1": -0.4, "Co2": -0.46}, "mean_basin_volumes_Å3": {"V": 8.9, "Mn": 9.6, "Co": 11.4, "Si": 12.2}}, "structure": {"cell": {"a": 3.973, "c": 19.433}, "sites": [["V", "3a", 0, 0, 0], ["Mn", "3b", 0, 0, 0.5], ["Co", "6c", 0, 0, 0.1239], ["Co", "6c", 0, 0, 0.3742], ["Si", "6c", 0, 0, 0.2491]], "relaxed_in": "r²SCAN", "starting_structure": "a calculated one from the Materials Project"}, "ground_state": {"method": "r²SCAN", "program": "our DFT code", "energy_above_hull_meV_per_atom": 8, "magnetic_order": "ferromagnetic"}, "notes_on_the_results": {"notes": ["The remaining notes are on the crystal's structure and ground state.", "The crystal lies 8 meV per atom above another structure of this formula, one from our own calculations in space group P4/mmm."]}, "run_times": {"this_property": ["Our DFT code, r²SCAN single point with Bader charges (8 atoms, 1,323 k-points, spin-polarised): 27 s on 16 vCPUs (AMD EPYC)."]}}